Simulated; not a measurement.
{"formula": "Bi3InTe6", "space_group": "R3m", "property": "band gap under pressure", "method": {"name": "r²SCAN+rVV10, from cells of slightly less and more volume with the shape and atoms relaxed, at 0 K", "program": "dft", "known_error": "In our tests of r²SCAN on nine mostly stiff crystals without moments, the gap's dE/d ln V was on average 1.0 eV from the measured one and its dE/dP 7 meV per GPa, though a soft crystal's error per GPa can be many times that."}, "notes": ["Its molecules, chains or layers are only weakly bound to one another, so the modulus, and any slope per GPa, is rough.", "The remaining notes are on the crystal's structure and ground state.", "Without spin–orbit coupling, the gap in r²SCAN+rVV10 of a compound of Pb, Bi or Po can be far wider than the real one, as it is in PbTe and Bi₂Te₃.", "With spin–orbit coupling a gap in r²SCAN+rVV10 is usually too narrow, so it needn't be nearer the real one than the gap without."], "caution": "Some of these results are doubtful; see the notes after them.", "values": {"gap_slope_with_pressure_meV_per_GPa": -153, "gap_slope_with_log_volume_eV": 4.21, "least_direct_gap_slope_with_log_volume_eV": 3.32, "hydrostatic_bulk_modulus_GPa": 27.5}, "structure": {"cell": {"a": 4.355, "c": 62.185}, "sites": [["Bi", "3a", 0, 0, 0], ["Bi", "3a", 0, 0, 0.1033], ["Bi", "3a", 0, 0, 0.5028], ["In", "3a", 0, 0, 0.6026], ["Te", "3a", 0, 0, 0.1972], ["Te", "3a", 0, 0, 0.3], ["Te", "3a", 0, 0, 0.4087], ["Te", "3a", 0, 0, 0.6944], ["Te", "3a", 0, 0, 0.8028], ["Te", "3a", 0, 0, 0.9126]], "relaxed_in": "r²SCAN+rVV10", "starting_structure": "a calculated one, made by putting other elements into a structure from the Materials Project or the Crystallography Open Database and relaxing it with the learned potential PET-OMat"}, "ground_state": {"method": "r²SCAN+rVV10", "program": "dft", "energy_above_hull_meV_per_atom": 9, "band_gap_eV": 0.28, "band_gap_with_spin_orbit_eV": 0.0, "magnetic_order": "none"}, "notes_on_the_results": {"notes": ["With 1% less and more volume (steps of 0.01 in ln V), and the shape and atoms relaxed, the pressure changes by +0.29 and −0.26 GPa, which is a bulk modulus of 27.5 GPa. Each 1% of volume changes a by 0.17% and c by 0.67%.", "The r²SCAN+rVV10 gap changes by −41 meV when squeezed and by +43 meV when stretched, so dE/d ln V is 4.21 eV and dE/dP is −153.0 meV per GPa.", "The least direct gap changes by −33 meV when squeezed and by +34 meV when stretched, so its dE/d ln V is 3.32 eV and its dE/dP is −120.7 meV per GPa.", "Spin–orbit coupling closes the gap in r²SCAN+rVV10, so these values, which leave it out, may be far off."]}, "run_times": {"this_property": ["r²SCAN+rVV10 relaxation in a fixed cell, 5 runs (10 atoms, 169 k-points): from 27 s (1 step) to 2.6 min (5 steps) on 16 vCPUs, summing to 5.8 min.", "r²SCAN+rVV10 single point with band energies, 3 runs (10 atoms, 100 k-points): from 18 s (bands at 49 k-points) to 25 s (bands at 59 k-points) on 16 vCPUs (AMD EPYC), summing to 68 s.", "Together these used 1.9 vCPU-hours."]}}